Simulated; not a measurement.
{"formula": "Pb(IO3)2", "space_group": "P2_1/c", "property": "effective masses", "method": {"name": "r²SCAN without spin–orbit coupling or phonons, as the bare bands' conductivity masses, averaged over each edge's carriers at 300 K", "program": "The DFT code and BoltzTraP2 26.3.1"}, "notes": ["A carrier's mass is the harmonic mean over directions.", "The distance to the next band is the least at one k-point, among the states within 0.1 eV of the edge.", "Spin–orbit coupling on its heavy atoms can change the masses markedly.", "Coordinates of k are in the reciprocal axes of the conventional cell.", "The remaining notes are on the crystal's structure and ground state.", "The gap in r²SCAN is typically 20 to 30% too narrow, by our tests.", "With spin–orbit coupling a gap in r²SCAN is usually too narrow, so it needn't be nearer the real one than the gap without."], "caution": "Some of these results are doubtful; see the notes after them.", "structure": {"cell": {"a": 6.947, "b": 13.269, "c": 7.148, "beta": 116.77}, "sites": [["Pb", "4e", 0.0281, 0.1299, 0.3396], ["I", "4e", 0.3337, 0.6178, 0.8784], ["I", "4e", 0.337, 0.116, 0.972], ["O", "4e", 0.0845, 0.1679, 0.9501], ["O", "4e", 0.1491, 0.5566, 0.9608], ["O", "4e", 0.2685, 0.5175, 0.4461], ["O", "4e", 0.2959, 0.7477, 0.9284], ["O", "4e", 0.3116, 0.1461, 0.7134], ["O", "4e", 0.4175, 0.0943, 0.3815]], "relaxed_in": "r²SCAN", "starting_structure": "a calculated one from the Materials Cloud three-dimensional crystals database, as copied in the data set Massive Atomic Diversity"}, "values": {"electron_mass_mₑ": 1.4, "electron_masses_by_direction_mₑ": {"at 6° from the normal to the ab plane": 0.84, "at 6° from a": 1.7, "along b": 2.4}, "electron_density_of_states_mass_mₑ": 3.5, "effective_density_of_conduction_states_at_300_K_per_cm3": 1.6e+20, "conduction_bottom_at": "near k = (0.33, 0.34, 0.11)", "distance_to_the_next_conduction_band_eV": 0.0, "hole_mass_mₑ": 3.2, "hole_masses_by_direction_mₑ": {"at 6° from the normal to the ab plane": 2.8, "along b": 2.8, "at 6° from a": 4.6}, "hole_density_of_states_mass_mₑ": 3.9, "effective_density_of_valence_states_at_300_K_per_cm3": 1.9e+20, "valence_top_at": "near k = (0.26, 0, 0.08)", "distance_to_the_next_valence_band_eV": 0.0}, "ground_state": {"method": "r²SCAN", "program": "dft", "energy_above_hull_meV_per_atom": 0, "magnetic_order": "none"}, "notes_on_the_results": {"notes": ["The remaining notes are on the crystal's structure and ground state.", "The ground state's band edges weren't searched for again with spin–orbit coupling, so its gap with that may be too wide."], "on_the_method": {"known_error": "We have no test on bands as narrow as its holes', whose masses depend strongly on the functional, and whose real carriers often hop as small polarons."}}, "run_times": {"this_property": ["r²SCAN single point with band energies, 6 runs (36 atoms, 18 k-points): from 16 s (bands at 75 k-points) to 2.4 min (bands at 320 k-points) on 16 vCPUs, summing to 8.2 min.", "r²SCAN single point with band energies (36 atoms, 18 k-points, bands at 1 k-point): 60 s on 4 vCPUs (Intel Xeon).", "BoltzTraP2, band interpolation and Boltzmann transport (36 atoms, 12 bands, 579 irreducible k-points): 26 s on 4 vCPUs (AMD EPYC).", "Together these used 2.3 vCPU-hours."]}}